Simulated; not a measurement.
{"formula": "Sr4MnRuO8", "space_group": "P4/mmm", "property": "magnetocrystalline anisotropy and orbital moments", "method": {"name": "r²SCAN with spin–orbit coupling, by second variation with a local stand-in for r²SCAN's exchange–correlation kernel in the spins' response", "program": "dft", "known_error": "On 20 ferromagnetic metals in our tests, given their measured structures and orders, it had the measured easy direction for 15 and the anisotropy constant within a factor of two for 10, but another order can reverse its sign."}, "notes": ["The finest k-mesh has 1,200 points, with 203 empty bands and a smearing of 0.1 eV.", "An element's sites are numbered as they come in the structure.", "The remaining notes are on the crystal's structure and ground state.", "r²SCAN+U can choose the wrong magnetic order, or give one to a crystal that really has none."], "caution": "The crystal's structure or ground state is in some doubt; see the notes after the results.", "structure": {"cell": {"a": 3.861, "c": 12.551}, "sites": [["Sr", "2g", 0, 0, 0.3485], ["Sr", "2h", 0.5, 0.5, 0.1385], ["Mn", "1a", 0, 0, 0], ["Ru", "1d", 0.5, 0.5, 0.5], ["O", "2e", 0, 0.5, 0.5], ["O", "2f", 0, 0.5, 0], ["O", "2g", 0, 0, 0.156], ["O", "2h", 0.5, 0.5, 0.3388]], "relaxed_in": "r²SCAN+U (U = 1.7 eV on Mn)", "starting_structure": "a calculated one from the Materials Project"}, "values": {"anisotropy_constant_MJ_per_m3": null}, "ground_state": {"method": "r²SCAN+U", "program": "dft", "energy_above_hull_meV_per_atom": 11, "magnetic_order": "antiferromagnetic"}, "notes_on_the_results": {"notes": ["None of the figures below is given as a value, since it is an oxide or a halide that comes out as a metal, which is often false and then spoils the anisotropy.", "Spin–orbit coupling is added to the collinear state by second variation. In r²SCAN the spin moments within atomic spheres are Mn ±2.67; Ru ±1.04; O1 ±0.18 and 0.00; O2 ±0.03 and 0.00; O4 ±0.05 μB. This calculation leaves out the U, so its moments and gap differ from the ground state's. The magnetic atoms are taken to be those of Mn and Ru.", "The easiest direction comes out as a. Spins along c cost 0.176 meV per magnetic atom more, and along b, the hardest, 0.315. The barrier between the first two is K = 0.301 MJ/m³, to within about 0.108 from the k-points and their smearing. The order has less symmetry than the crystal, and this is for the domain whose spins are reversed by the shortest step along b and kept by that along a.", "Orbital moments within atomic spheres, in second variation, with the spins along a and then along c, and positive where parallel to the atom's spin: Mn −0.017 and −0.016; Ru 0.009 and 0.037; O1 0.003 and 0.006; O2 0.000 and 0.002; O4 0.005 and 0.004 μB.", "In the calculated order, spins are opposed in half of the Mn–Mn pairs at 3.86 Å and in half of the Ru–Ru pairs at 3.86 Å. The real crystal's pattern can be another.", "The remaining notes are on the crystal's structure and ground state.", "The crystal lies 11 meV per atom above another structure of this formula, one from the Materials Project in space group Cmmm.", "In its magnetic order, a distortion strains the crystal by up to 0.8%, which is averaged out in the structure that is given.", "The crystal comes out as a metal with its U, which suits insulators: a U favours moments, and an order of charges or orbitals that would open a gap can be missed.", "The ground state leaves out spin–orbit coupling, which is strong on Ru, and can change or remove the moments, and with them the order and any gap."]}, "run_times": {"this_property": ["r²SCAN single point with force-theorem magnetic anisotropy, 2 runs (28 atoms, 150 k-points, spin-polarised): 4.5 min and 14 min (1,200-point k-mesh for the non-self-consistent bands) on 16 vCPUs.", "pymatgen, Ewald sums of magnetic dipoles: 1 s on 4 vCPUs (AMD EPYC).", "Together these used 4.8 vCPU-hours."]}}